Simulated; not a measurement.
{"formula": "CsCl", "space_group": "Pm-3m", "property": "the electronic and static permittivities, Born charges and optical vibrations at Γ", "method": {"name": "the dielectric response, starting from the crystal as relaxed in LDA", "program": "our DFT code", "run_in": "LDA", "as_run": ["Our DFT code calculated the response to a field and the vibrations at Γ by perturbation theory in LDA, for the relaxed crystal."], "by_quantity": ["birefringence: LDA, of the electrons alone, at long wavelengths; in size", "refractive index: LDA, of the electrons alone, at long wavelengths"], "in_general": "Perturbation theory gives the electronic permittivity and, except in most magnets, the Born charges. Where it can't take the ground state's functional, another stands in. Harmonic vibrations give the ions' part. Against measurements, r²SCAN's electronic permittivity was typically 5% off (HSE06's 2%), at worst 31% high or 66% low, and the top frequency 3%. Across 120 crystals, r²SCAN's static permittivity was typically 4% off below 20, and 21% above. Our DFT code gives the electrons' response and force constants. A repeat uses VASP. Our own scripts take slopes where runs give only forces or Berry phases, impose symmetry and sum rules, find the modes, and apply Gonze and Lee's formulas."}, "notes": ["Our DFT code calculated the response to a field and the vibrations at Γ by perturbation theory in LDA, for the relaxed crystal."], "structure": {"cell": {"a": 3.97}, "sites": [["Cs", "1a", 0, 0, 0], ["Cl", "1b", 0.5, 0.5, 0.5]], "relaxed_in": "LDA", "starting_structure": "a measured one from the Crystallography Open Database"}, "values": {"electronic_permittivity": 3.16, "static_permittivity": 7.3, "refractive_index": 1.777, "birefringence": 0, "lowest_optical_vibration_at_Γ_in_cm⁻¹": 111, "highest_vibration_at_Γ_without_the_longitudinal_shift_in_cm⁻¹": 111, "highest_vibration_at_Γ_with_the_longitudinal_shift_in_cm⁻¹": 169}, "notes_on_the_results": {"notes": ["Electronic permittivity ε∞, with the ions held: 3.16. Well below the gap and above the vibrations, the mean gives a refractive index of 1.777.", "Born charges in e, as means over directions: Cs +1.35, Cl −1.35.", "Static permittivity, with the ions free and the cell held: 7.33. The ions' part comes from the vibration at 111 cm⁻¹, whose kinetic energy is 79% Cl and 21% Cs.", "Optical vibrations at Γ, without the longitudinal shift, in cm⁻¹: 111* (×3). Those marked * are infrared-active. With the field that a long polar wave brings, the highest frequency in any direction is 169 cm⁻¹."]}, "run_times": {"this_calculation": ["Our DFT code, LDA DFPT Γ-point phonons, permittivity and Born charges with their ground state (2 atoms, 128 k-points, 128-point k-mesh for the field's response in a reduced basis): 6 s on 4 vCPUs (Intel Xeon)."]}}